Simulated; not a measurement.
{"formula": "TlNiF3", "space_group": "P6_3/mmc", "property": "lattice thermal conductivity", "of": {"temperature_K": 600}, "method": {"name": "the phonons' Boltzmann equation with three-phonon, four-phonon and isotope scattering but none by spins, and wave-like tunnelling between branches, on forces from r²SCAN+U", "program": "The DFT code, phono3py 4.13 and FourPhonon 1.3, with our own scripts for the force constants", "known_error": "In our tests near 300 K, some in PBEsol, crystals that were too anharmonic for this method or had imaginary modes came out at 0.3 to 4 times the measured value."}, "notes": ["The crystal is taken as perfectly ordered, and any mixing of its elements on one kind of site, as in a solid solution, would usually lower the conductivity, and greatly if their masses differ widely.", "The forces are those of the ferrimagnetic state that was calculated, at 0 K. Heat that the spins carry is left out, and so is their scattering of phonons. That scattering would lower the lattice's part, above all where the spins are disordered. In our test at 300 K, MnF₂, MnO and MnTe, and NiO and Fe₂O₃ with a U, came out at 0.7 to 1.4 times their measured conductivities, but Cr₂O₃ at 3.4 times.", "An element's sites are numbered in the order in which the structure lists them.", "Wavevectors q are in the reciprocal axes of the conventional cell.", "The vibrations are calculated without spin–orbit coupling, which can shift them with such heavy atoms.", "The remaining notes are on the crystal's structure and ground state.", "In our tests on five chlorides and bromides, the gap in r²SCAN with a U was up to 1.5 eV too narrow. We have tested no fluoride, whose gap may be several eV too narrow.", "r²SCAN+U can choose the wrong magnetic order, or give one to a crystal that really has none."], "caution": "Some of these results are doubtful; see the notes after them.", "values": {"conductivity_W_per_m_K": null}, "structure": {"cell": {"a": 5.857, "c": 14.327}, "sites": [["Tl", "2b", 0, 0, 0.25], ["Tl", "4f", "1/3", "2/3", 0.0949], ["Ni", "2a", 0, 0, 0], ["Ni", "4f", "1/3", "2/3", 0.6545], ["F", "6h", 0.5183, 0.0366, 0.25], ["F", "12k", 0.1658, 0.3316, 0.5794]], "relaxed_in": "r²SCAN+U (U = 2.4 eV on Ni)", "starting_structure": "a calculated one from the Materials Cloud three-dimensional crystals database, as copied in the data set Massive Atomic Diversity"}, "ground_state": {"method": "r²SCAN+U", "program": "dft", "energy_above_hull_meV_per_atom": 0, "magnetic_order": "ferrimagnetic"}, "notes_on_the_results": {"notes": ["The conductivity isn't settled, since at 600 K the calculated widths of its phonons are on average 10.2% of their frequencies, and we trust this perturbation theory only up to 8%. Without four-phonon scattering, whose calculated rates are unsure once they are so high, the mean width would be 6.5%. The fitted force constants give no imaginary phonon.", "The solution itself came to 0.98 W/(m K), as a mean over directions. That and the figures below may be far off, and count as no values. In our tests, crystals that were too anharmonic mostly came out at 0.4 to 0.9 times their measured conductivities, but CuI at 4 times. The force constants were fitted to the forces in 44 randomly displaced supercells, with Born charges found by perturbation theory with PBEsol+U, on the crystal as relaxed in that, with a U of 6.2 eV on Ni.", "By direction, the solution came to 0.90 W/(m K) in the plane of a and b, and 1.14 along c.", "The heat capacity is 2.84 MJ/(m³ K). In displacements as large as classical thermal motion's, the cubic forces are 30% of the harmonic ones. The strongest bonds set that figure, which says little of a loosely held atom. Over all the modes, most of which carry little heat, the phonons' widths are on average 10.2% of their frequencies, and would be 6.5% without four-phonon scattering. Four-phonon collisions make 27% of the scattering of those that carry the heat.", "Half of the heat is carried by phonons below 34 cm⁻¹, and nine tenths below 231, in a spectrum that reaches 506 and whose widest gap runs from 296 to 329. Half is carried by free paths of over 6.7 nm, in modes that hold 0.47% of the heat capacity. Half is carried by phonons that are faster than 1.7 km/s, and half by those that live longer than 4.4 ps. These medians follow whichever modes still carry the heat, so more scattering can raise them.", "By frequency, in steps of 50 cm⁻¹ from zero, the shares of the heat are 64, 8, 10, 6, 5 and 4%, with 3% above 300. By branch, counted from the lowest at each wavevector, the first 6 carry 18, 18, 11, 2, 13 and 0%, and the other 84 together 37%.", "These are the 8 modes with the largest shares of the heat on this mesh of 147 wavevectors, each with its number of equivalent wavevectors, its frequency, speed and lifetime, and their joint share: branch 3 at q = (1/7, 0, 0), ×6, 35 cm⁻¹, 3.3 km/s, 5.6 ps, 9.4%; branch 5 at q = (0, 0, 1/3), ×2, 30 cm⁻¹, 3.4 km/s, 13 ps, 7.5%; branch 1 at q = (1/7, 0, 0), ×6, 18 cm⁻¹, 1.8 km/s, 13 ps, 6.6%; branch 2 at q = (1/7, 0, 1/3), ×12, 23 cm⁻¹, 1.7 km/s, 8.2 ps, 6.1%; branch 1 at q = (1/7, 0, 1/3), ×12, 23 cm⁻¹, 1.6 km/s, 8.5 ps, 5.8%; branch 5 at q = (1/7, 0, 1/3), ×12, 43 cm⁻¹, 2.3 km/s, 3.5 ps, 5.1%; branch 2 at q = (1/7, 0, 0), ×6, 18 cm⁻¹, 1.7 km/s, 10 ps, 4.8%; branch 2 at q = (0, 0, 1/3), ×2, 16 cm⁻¹, 1.9 km/s, 14 ps, 2.6%. The modes nearest Γ also stand for the longer waves that the mesh misses, so their shares, and those of the lowest frequencies, depend on the mesh. The four-phonon rates are sampled at random, so the lifetime and share of a mode that is scattered mostly that way can be far off.", "It would be 21% higher without four-phonon scattering, 1% higher with one isotope of each element, and the same by relaxation times, which treat every collision as resisting the flow. Tunnelling between modes gives 51% of it, or 0.50 W/(m K), which is left out of the shares of the heat above. Our own correction for the longest sound waves, which phono3py's mesh samples poorly, gives 10% of the conductivity. In grains of 100 nm, whose walls scatter every phonon, it is 0.92 W/(m K), or 94% as much. That includes 0.50 W/(m K) of tunnelling, which was calculated again with the walls' scattering added to the modes' widths. Of the heat in those grains, tunnelling aside, half is carried below 35 cm⁻¹ and nine tenths below 241, and the lowest three branches carry 45%. With tunnelling, the conductivity within such a grain is 0.85 W/(m K) along a, 0.85 along b and 1.05 along c. Tunnelling isn't calculated again for the mean values without four-phonon scattering and with one isotope of each element, but is held at 0.50 W/(m K).", "By the fitted force constants, the lowest optical mode at Γ is 38 cm⁻¹, moving the atoms mostly perpendicular to c, with 93% of its kinetic energy on Tl (58% on Tl1 and 34% on Tl2); and the lowest mode of the waves that double the cell, at A, is 23 cm⁻¹, moving the atoms mostly perpendicular to c, with 73% of its kinetic energy on Tl (48% on Tl2 and 25% on Tl1), 14% on Ni and 13% on F. Under 40 cm⁻¹ the fit can be off by tens of cm⁻¹, and can hide a weak instability. A mode can be low because its atoms are heavy, so these shares needn't show which atom is held most loosely.", "At 600 K its phonons are strongly damped. Heat then also shifts their frequencies, which is left out, and can change the value by a third or more.", "A separate calculation of its harmonic spectrum, by frozen waves, found no imaginary mode at its own wavevectors."]}, "run_times": {"this_property": ["Drawing of randomly displaced supercells: 2 s on 4 vCPUs (AMD EPYC).", "r²SCAN+U single point, 48 runs (spin-polarised): from 26 s (90 atoms, 3 k-points) to 2.5 min (150 atoms, 6 k-points) on 16 vCPUs (AMD EPYC), summing to 48 min.", "PBEsol+U single point (30 atoms, 32 k-points, spin-polarised): 27 s on 4 vCPUs (Intel Xeon).", "PBEsol+U relaxation, 2 runs (30 atoms, spin-polarised): 16 s (147 k-points, 2 steps) and 17 s (32 k-points, 5 steps) on 16 vCPUs (AMD EPYC).", "PBEsol+U single point with band energies, 3 runs (30 atoms, 147 k-points, spin-polarised): from 26 s (bands at 24 k-points) to 34 s (bands at 36 k-points) on 16 vCPUs (AMD EPYC), summing to 92 s.", "PBEsol+U DFPT permittivity and Born charges with their ground state (30 atoms, 32 k-points, further k-points of its own for the field's response, spin-polarised): 1.9 min on 16 vCPUs (AMD EPYC).", "phono3py and FourPhonon, phonon Boltzmann transport with three-phonon scattering and randomly sampled four-phonon processes, after a fit of force constants to given forces (30 atoms, 147 three-phonon q-points): 3.5 min on 16 vCPUs (AMD EPYC).", "Together these used 15 vCPU-hours."]}}